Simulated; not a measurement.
{"material": "amorphous MgAl₂O₄", "defect": "Cl in place of O", "method": "These results are calculated by density functional theory, in the hybrid HSE06 unless a key names another functional. The film is modelled by 6 periodic cells, with no surface, which were chosen from 8 for a low energy and a wide gap. First the learned potential PET-MAD-S 1.6 quenched them from the melt at about 60 K/ps, with springs to keep hot anions from pairing. r²SCAN then aged each by keeping whichever of over 100 local disturbances lowered it, and r²SCAN+rVV10 relaxed it to zero stress. Plain r²SCAN then relaxed its atoms once more. Each site is a random O atom of a cell. The film only relaxes about the defect, and isn't melted or annealed with it, so an impurity that was there during growth may be bonded otherwise. Our plane-wave PAW DFT code relaxed each charge at fixed volume and spin, first in r²SCAN (500 eV) from distorted starts and from the neighbouring charges' structures, and then in HSE06 (450 eV) from the best of those, at the k-point (¼, ¼, ¼), with Γ too for the band edges. Spin–orbit coupling and zero-point motion are left out. Charged cells have Kumagai and Oba's correction, and vertical levels that of Gake et al., both in our own code, with the film's dielectric constants from perturbation theory in r²SCAN, at Γ in one to three of its cells.", "known_error": "In our tests, mostly on vacancies, H and main-group guests in oxides and nitrides, a site's thermodynamic level in HSE06 moved by 0.05 eV in VASP at the same structures (root mean square), by 0.2 in a cell four times as large, and by 0.2 with 60% more starts, which moved a mean of six sites by 0.1. Most hardly moved, and a few by 1 eV or more. Those starts moved HSE06's vertical levels by 0.4 eV, and formation energies in both HSE06 and r²SCAN by 0.2, apart from two sites in Si₃N₄. Where we compared them, HSE06's gaps of such cells lay from about 1.5 eV under measured ones (SiO₂ and AlN) to about 1 over (Nb₂O₅), so whether a level near an edge is in a real film's gap isn't settled.", "check_against_measurements": "In HSE06, eleven vertical levels in amorphous oxides were 0.9 eV from measured absorption, photoemission and detrapping energies (root mean square), which misses our bar of 0.6, though an absorption also has the attraction that these leave out. The error in a change was 1.2 eV, against 2.1 for predicting none. HSE06's thermodynamic levels in two silicate glasses failed against redox potentials in melts: under 80% of pairs were in order, and changes were worse than predicting none. A melt compensates each charge and these cells don't, and the errors follow the defect's charge, by about 1 eV for each unit.", "definitions": "A level is the Fermi level at which two relaxed charges are equal in energy, whatever barrier lies between them. A vertical level keeps the atoms of its first charge, and has no attraction between electron and hole. Each method's edges are its own highest filled and lowest empty levels of the same cell with nothing added. They can be tail states, and they and the film's own traps can lie on the miscoordinated atoms that a fast quench leaves. U is the level at which a charge gains an electron less that at which it loses one. It is given only at sites where every carrier is on or beside the defect, so its mean needn't be the difference of the mean levels. A carrier counts as spread if under about half of it lies in a sphere of 15 atoms' volume. So small a cell can't hold a shallow, hydrogen-like state. A state with no unpaired electron is spin-restricted. Each method has its own state of each charge, which is the lowest that it found, except that one with a spread carrier has to be 0.7 eV lower to count, and one with a carrier trapped elsewhere 0.5 eV. Charges that weren't tried can be lower, as the film itself can trap further carriers. A bond is any contact within 0.45 Å of the covalent radii's sum that no third atom bridges at over 80°. Formation energies have the Fermi level at the method's own valence edge, and exchange atoms with Cl₂ molecules and O₂ molecules. They leave out what the glass itself gained, where undoing the defect shows a gain. An atom's spin or share is that in its Voronoi cell.", "charges_tried": ["+1", "0", "−1"], "site": "2 of 6", "place_angstrom": [9.53, 0.26, 4.97], "bonds_of_the_O_that_was_there_in_r2scan": "Al at 1.81, Al at 1.85, Mg at 1.97 Å", "the_host_cells_atoms_by_number_of_bonds_in_r2scan": {"Al": {"4": 19, "5": 10, "6": 1}, "Mg": {"4": 4, "5": 9, "6": 2}, "O": {"3": 37, "4": 21, "5": 2}}, "structure_before_relaxing_made_from_the_r2scan_host": {"lattice_angstrom": [[10.56, -0.087, -0.079], [-0.087, 10.398, -0.064], [-0.079, -0.064, 10.537]], "positions_angstrom": {"Al1": [5.94, 4.64, 3.95], "Al2": [5.95, 8.76, 10.22], "Al3": [5.32, 10.09, 2.38], "Al4": [1.57, 4.06, 5.1], "Al5": [8.89, 0.0, 6.68], "Al6": [9.71, 3.0, 6.85], "Al7": [7.87, 10.24, 4.1], "Al8": [3.29, 1.62, 6.0], "Al9": [7.21, 6.09, 9.44], "Al10": [3.18, 3.06, 10.16], "Al11": [3.85, 9.22, 8.39], "Al12": [7.29, 5.31, 6.71], "Al13": [7.19, 7.39, 4.43], "Al14": [5.62, 9.8, 5.71], "Al15": [7.66, 0.69, 9.35], "Al16": [1.58, 4.3, 8.34], "Al17": [3.23, 5.03, 2.87], "Al18": [1.91, 7.24, 1.39], "Al19": [8.94, 4.17, 0.92], "Al20": [9.5, 0.74, 1.58], "Al21": [7.02, 2.3, 2.41], "Al22": [2.99, 9.63, 4.07], "Al23": [2.11, 7.1, 7.51], "Al24": [0.29, 9.25, 0.01], "Al25": [0.28, 5.65, 2.69], "Al26": [8.62, 8.23, 8.34], "Al27": [1.85, 6.88, 4.58], "Al28": [1.07, 2.92, 1.7], "Al29": [1.96, 0.83, 8.61], "Al30": [5.17, 1.2, 8.77], "Mg31": [10.23, 6.02, 9.62], "Mg32": [6.69, 2.31, 6.57], "Mg33": [3.83, 2.1, 2.9], "Mg34": [4.25, 4.38, 7.03], "Mg35": [10.3, 2.08, 9.4], "Mg36": [4.41, 6.1, 9.24], "Mg37": [8.94, 4.28, 4.41], "Mg38": [4.57, 6.79, 5.51], "Mg39": [6.35, 3.65, 9.91], "Mg40": [0.56, 1.37, 4.51], "Mg41": [9.75, 6.82, 6.17], "Mg42": [5.39, 6.77, 1.65], "Mg43": [0.98, 9.42, 6.35], "Mg44": [2.75, 0.15, 0.73], "Mg45": [10.33, 8.89, 3.32], "O46": [0.87, 0.31, 9.89], "O47": [1.13, 6.06, 8.43], "O48": [6.85, 2.01, 8.51], "O49": [5.71, 8.7, 1.39], "O50": [0.41, 5.51, 4.59], "O51": [5.92, 5.77, 0.06], "O52": [4.77, 2.57, 9.85], "O53": [8.52, 5.19, 10.15], "O54": [1.61, 4.31, 2.65], "O55": [6.11, 6.34, 3.42], "O56": [0.61, 6.15, 0.96], "O57": [1.29, 9.89, 4.38], "O58": [5.68, 4.97, 5.69], "O59": [5.03, 10.1, 7.43], "O60": [9.62, 1.39, 7.53], "O61": [6.12, 9.73, 3.87], "O62": [10.45, 3.32, 0.46], "O63": [2.68, 2.33, 1.16], "O64": [8.12, 0.9, 2.69], "O65": [4.63, 2.36, 6.94], "O66": [4.52, 8.06, 9.48], "O67": [2.53, 2.45, 4.56], "O68": [10.39, 3.8, 8.21], "O69": [9.96, 8.0, 9.45], "O70": [9.0, 1.08, -0.07], "O71": [9.61, 8.75, 6.77], "O72": [0.25, 1.66, 2.55], "O73": [1.13, 7.42, 6.07], "O74": [-0.03, 3.13, 5.34], "O75": [7.96, 9.85, 8.13], "O76": [8.36, 6.48, 7.75], "O77": [3.07, 4.66, 9.46], "O78": [8.13, 3.71, 6.42], "O79": [8.14, 6.05, 5.21], "O80": [3.52, 0.34, 9.36], "O81": [7.22, 0.48, 5.85], "O82": [3.3, 7.98, 4.54], "O83": [6.11, 8.03, 5.73], "O84": [5.53, 1.43, 2.25], "O85": [2.94, 5.44, 4.57], "O86": [2.28, 4.03, 6.73], "O87": [1.94, 0.85, 6.87], "O88": [2.26, 8.82, 7.86], "O89": [4.11, 0.25, 5.17], "O90": [1.86, 2.53, 9.07], "O91": [3.5, 10.23, 2.47], "O92": [10.05, 9.51, 1.48], "O93": [7.49, 3.19, 0.99], "O94": [1.05, 7.36, 3.04], "O95": [9.29, 4.79, 2.52], "O96": [6.24, 5.06, 8.22], "O97": [1.91, 8.72, 0.55], "O98": [3.41, 6.4, 1.8], "O99": [7.15, 3.38, 3.81], "O100": [6.13, 0.09, 10.0], "O101": [7.28, 7.84, 9.6], "O102": [3.73, 6.42, 7.29], "O103": [4.6, 3.99, 2.98], "O104": [8.44, 8.5, 3.86], "Cl105": [9.53, 0.26, 4.97]}}, "gap_in_hse06_ev": 5.35, "gap_in_r2scan_ev": 4.29, "levels": [{"charges": "+1/0", "above_valence_edge_in_hse06_ev": 5.08, "below_conduction_edge_in_hse06_ev": 0.27, "above_valence_edge_in_r2scan_ev": 4.19, "notes_on_hse06": ["Here a carrier lies mainly on the film's atoms beyond the defect's first neighbours at charge 0, in a trap that the film has anyway or that the defect made."]}, {"charges": "0/−1", "above_valence_edge_in_hse06_ev": 4.68, "below_conduction_edge_in_hse06_ev": 0.66, "above_valence_edge_in_r2scan_ev": 3.92, "notes_on_hse06": ["Here a carrier lies mainly on the film's atoms beyond the defect's first neighbours at charge 0 and −1, in a trap that the film has anyway or that the defect made."]}, {"charges": "+1/−1", "above_valence_edge_in_hse06_ev": 4.88, "below_conduction_edge_in_hse06_ev": 0.47, "above_valence_edge_in_r2scan_ev": 4.06, "notes_on_hse06": ["Here a carrier lies mainly on the film's atoms beyond the defect's first neighbours at charge −1, in a trap that the film has anyway or that the defect made."]}], "states_in_hse06": [{"charge": "+1", "unpaired_electrons": 0, "lowest_of_the_charges_tried_at_fermi_levels": "below 4.88 eV", "formation_energy_in_hse06_ev": 0.67, "formation_energy_in_r2scan_ev": 1.54, "correction_included_in_hse06_ev": 0.35, "bonds_of_the_added_Cl": "Al at 2.22, Mg at 2.24, Al at 2.29, Mg at 2.81 Å", "unpaired_electrons_tried_in_either_method": [0], "starts": {"HSE06": 1, "r²SCAN": 7}, "largest_force_ev_per_angstrom": 0.037, "relaxed_positions_of_atoms_that_moved_over_0.15_angstrom": {"Al5": [8.72, -0.04, 6.92], "Al7": [7.63, 10.13, 3.97], "Mg40": [0.99, 1.52, 4.31], "O61": [5.95, 9.7, 3.85], "O67": [2.68, 2.5, 4.56], "O75": [7.91, 9.81, 8.33], "Cl105": [9.59, 0.58, 4.88]}}, {"charge": "0", "unpaired_electrons": 1, "carriers": "some trapped elsewhere in the film", "formation_energy_in_hse06_ev": 5.75, "formation_energy_in_r2scan_ev": 5.74, "bonds_of_the_added_Cl": "Al at 2.22, Mg at 2.24, Al at 2.28, Mg at 2.79 Å", "atoms_with_most_spin": [{"atom": "Al10", "spin": 0.38, "from_the_added_atom_angstrom": 7.2, "bonds": "O at 1.72, O at 1.81, O at 1.85, O at 1.97 Å"}, {"atom": "Al17", "spin": 0.15, "from_the_added_atom_angstrom": 6.4, "bonds": "O at 1.74, O at 1.76, O at 1.83, O at 1.84 Å"}], "other_minima": [{"uncorrected_energy_over_this_in_hse06_ev": 0.42, "unpaired_electrons": 1}], "unpaired_electrons_tried_in_either_method": [1], "starts": {"HSE06": 3, "r²SCAN": 9}, "largest_force_ev_per_angstrom": 0.043, "relaxed_positions_of_atoms_that_moved_over_0.15_angstrom": {"Al5": [8.73, -0.02, 6.9], "Al7": [7.61, 10.14, 3.97], "Al10": [3.22, 3.27, 10.3], "Al17": [3.22, 4.98, 2.68], "Mg40": [0.98, 1.53, 4.26], "O61": [5.95, 9.66, 3.86], "O63": [2.64, 2.16, 1.2], "O67": [2.68, 2.44, 4.53], "O75": [7.93, 9.83, 8.31], "O77": [3.36, 4.57, 9.05], "O90": [1.88, 2.64, 9.19], "Cl105": [9.58, 0.59, 4.87]}}, {"charge": "−1", "unpaired_electrons": 0, "carriers": "some trapped elsewhere in the film", "lowest_of_the_charges_tried_at_fermi_levels": "above 4.88 eV", "formation_energy_in_hse06_ev": 10.43, "formation_energy_in_r2scan_ev": 9.66, "correction_included_in_hse06_ev": 0.24, "bonds_of_the_added_Cl": "Al at 2.21, Mg at 2.26, Al at 2.29, Mg at 2.80 Å", "shortest_new_or_shortened_unbridged_contacts_between_the_films_cations": ["Al10–Al17 at 2.55 Å"], "trapped_pairs": [{"what": "a pair of electrons", "mainly_on": [{"atom": "Al17", "share": 0.29, "from_the_added_atom_angstrom": 6.6, "bonds": "O at 1.77, O at 1.79, O at 1.90, Al at 2.55 Å"}, {"atom": "Al10", "share": 0.27, "from_the_added_atom_angstrom": 7.3, "bonds": "O at 1.73, O at 1.82, O at 1.86, O at 2.27, Al at 2.55 Å"}]}], "unpaired_electrons_tried_in_either_method": [0, 2], "starts": {"HSE06": 1, "r²SCAN": 24}, "largest_force_ev_per_angstrom": 0.038, "relaxed_positions_of_atoms_that_moved_over_0.15_angstrom": {"Al4": [1.73, 4.14, 4.96], "Al5": [8.71, -0.03, 6.9], "Al7": [7.59, 10.15, 4.0], "Al8": [3.26, 1.75, 6.09], "Al10": [3.25, 3.35, 10.3], "Al14": [5.5, 9.74, 5.78], "Al16": [1.71, 4.2, 8.22], "Al17": [3.24, 4.78, 1.91], "Al29": [1.98, 0.96, 8.7], "Mg40": [0.95, 1.56, 4.23], "O46": [0.74, 0.34, 9.74], "O47": [1.25, 5.96, 8.43], "O52": [4.72, 2.49, 9.99], "O60": [9.46, 1.44, 7.51], "O61": [5.93, 9.67, 3.89], "O63": [2.54, 1.98, 1.33], "O64": [7.97, 0.82, 2.63], "O67": [2.66, 2.43, 4.5], "O68": [10.5, 3.74, 8.08], "O72": [0.08, 1.8, 2.51], "O74": [0.09, 3.18, 5.25], "O75": [7.94, 9.82, 8.34], "O77": [3.41, 4.54, 8.94], "O85": [2.94, 5.48, 4.73], "O86": [2.38, 3.75, 6.63], "O90": [1.9, 2.63, 9.25], "O91": [3.5, 10.04, 2.48], "Cl105": [9.55, 0.6, 4.87]}}]}